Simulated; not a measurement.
{"formula": "VFeNiRh", "space_group": "Pmmm", "property": "plasma frequency and Fermi velocity", "method": {"name": "r²SCAN", "program": "The DFT code and BoltzTraP2 26.3.1", "known_error": "In our tests on 28 metals, its plasma frequencies missed the measured ones by 13% in the median and were mostly too high, most of all in the magnets Fe and FeSn, at 1.7 and 2.6 times the measured."}, "notes": ["BoltzTraP2 interpolated the bands from 637 irreducible k-points. The sums over the Fermi surface are at 300 K, without spin–orbit coupling. The plasma frequency is Drude's, unscreened. All electrons are taken to have one mean free path λ, which isn't calculated. Correlations that make electrons heavier are left out.", "These are the figures of the magnetic order that is given, and can change much with that order.", "The remaining notes are on the crystal's structure and ground state.", "r²SCAN can give a metal moments that are too large, or that the real one lacks, and can choose the wrong order."], "values": {"plasma_frequency_eV": 4.07, "rms_fermi_velocity_1e5_m_per_s": 4.24, "resistivity_times_mean_free_path_1e-16_ohm_m2": 13.7, "lowest_plasma_frequency_eV": 4.02, "highest_plasma_frequency_eV": 4.15, "resistivity_times_mean_free_path_along_best_axis_1e-16_ohm_m2": 13.2, "resistivity_times_mean_free_path_along_worst_axis_1e-16_ohm_m2": 14.9, "spin_polarisation_of_current_percent": -51}, "structure": {"cell": {"a": 3.637, "b": 3.639, "c": 3.73}, "sites": [["V", "1a", 0, 0, 0], ["Fe", "1d", 0.5, 0, 0.5], ["Ni", "1g", 0, 0.5, 0.5], ["Rh", "1f", 0.5, 0.5, 0]], "relaxed_in": "r²SCAN", "starting_structure": "a calculated one from the Alexandria database"}, "ground_state": {"method": "r²SCAN", "program": "dft", "energy_above_hull_meV_per_atom": 0, "magnetic_order": "ferrimagnetic"}, "notes_on_the_results": {"notes": ["The plasma frequency is 4.15 eV along c, 4.03 along a and 4.02 along b, with a root mean square of 4.07.", "The resistivity times λ is 13.2 × 10⁻¹⁶ Ω m² along c, 13.3 along a and 14.9 along b, with a harmonic mean of 13.7.", "The mean plasma frequency is 2.02 eV for the majority spin and 3.53 eV for the minority spin, which add in squares. In these sums the two spins have 0.04 and 0.39 states per eV and atom, with root-mean-square velocities of 6.88 and 3.87 × 10⁵ m/s. With one relaxation time, the current's spin polarisation is 51%, in favour of the minority spin."]}, "run_times": {"this_property": ["r²SCAN single point with band energies, 3 runs (4 atoms, 4,056 k-points, spin-polarised): from 15 s (bands at 250 k-points) to 16 s (bands at 320 k-points) on 16 vCPUs (AMD EPYC), summing to 47 s.", "BoltzTraP2, band interpolation and Boltzmann transport, 2 runs (4 atoms, 12 bands): 14 s (250 irreducible k-points) and 16 s (637 irreducible k-points) on 4 vCPUs (Intel Xeon).", "Together these used 15 vCPU-minutes."]}}